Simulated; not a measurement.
{"formula": "MnTiS4", "space_group": "C2/m", "property": "magnetic ground state among collinear orders", "method": {"name": "r²SCAN+rVV10", "program": "dft", "known_error": "On insulators without a U in our tests, it told rightly whether a magnet has a net moment or is an antiferromagnet in 124 of 135, missed measured ordered moments by 0.4 μB on average, and gave an order to 9 of 22 that really have none. Its competing phases and elements may have used any of our builds. Put on one zero, their energies agreed within 0.13 meV per atom in nine of ten, but about one magnetic run in fifty ended in another state."}, "notes": ["The moments are spins alone, and a site's is that within a sphere whose radius is about 0.4 of its atom's shortest bond.", "A label such as S2 counts that element's sites, in the structure's order."], "caution": "Some of these results are doubtful; see the notes after them.", "structure": {"cell": {"a": 12.813, "b": 3.376, "c": 5.802, "beta": 116.34}, "sites": [["Mn", "2a", 0, 0, 0], ["Ti", "2d", 0, 0.5, 0.5], ["S", "4i", 0.1212, 0, 0.4449], ["S", "4i", 0.3814, 0, 0.0397]], "relaxed_in": "r²SCAN+rVV10", "starting_structure": "a calculated one from the Open Quantum Materials Database"}, "values": {"magnetic_order": "antiferromagnetic", "kind_of_order_is_decided_in_this_method": true, "net_moment_μB_per_formula_unit": 0.0, "site_moments_μB": {"Mn": [2.92, -2.92], "S2": [0.06, -0.06]}, "list_of_orders": [{"order": "the ground state's order (spins opposed in none of the Mn–Mn pairs at 3.38 Å, all at 5.81 Å and none at 6.62 Å)", "energy_meV_per_magnetic_atom": -12.6}, {"order": "spins opposed in none of the Mn–Mn pairs at 3.38 Å, all at 5.81 Å and all at 6.62 Å", "energy_meV_per_magnetic_atom": -12.1}, {"order": "spins opposed in half of the Mn–Mn pairs at 3.38 Å, none at 5.81 Å and 1/4 at 6.62 Å", "energy_meV_per_magnetic_atom": -2.0}, {"order": "parallel spins", "energy_meV_per_magnetic_atom": 0}, {"order": "spins opposed in all of the Mn–Mn pairs at 3.38 Å, none at 5.81 Å and half at 6.62 Å", "energy_meV_per_magnetic_atom": 11.5}]}, "ground_state": {"method": "r²SCAN+rVV10", "program": "dft", "energy_above_hull_meV_per_atom": 27}, "notes_on_the_results": {"notes": ["By their coarse meshes of k-points, the list's energies can be several meV off.", "Spins are parallel out to 3.38 Å, and opposed in all of the Mn–Mn pairs at 5.80 Å and in none at 6.63 Å. The spins form alternating (001) layers, 5.2 Å apart.", "This is the lowest state found from 12 collinear starts. The list's distances and energies, per Mn, are from rougher runs with fewer k-points, on the structure relaxed from parallel spins. With the two compared states relaxed and with the full k-points, this state lies 12.6 meV per Mn below parallel spins. The list leaves out further states, from +1.4 up.", "Calculated moments can open a gap as narrow as this crystal's in one that is really a metal, as r²SCAN's do in TaSe₂, though a real gap may also be wider."]}}